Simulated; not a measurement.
{"layers_of": "CN", "formula": "CN", "series": "Only the coverage changes.", "face": "Ir(100)", "about": "Part of a network of reactions for the thermal atomic layer deposition of Ir on itself. The slab was cut from the crystal at rev-vdW-DF2's lattice (a = 3.859 Å), and is 7.7 Å thick, with its lowest 60% of atoms held. In rev-vdW-DF2 its surface energy is 22% above that of the lowest face that was tried, (111). In rev-vdW-DF2's tests of this slab with Cl, CO and an adatom, a finer k-mesh than the energies' moved an energy of adsorption by up to 0.009 eV (0.5%), a wider cell (where the site was the same) by 0.02 eV (0.9%), and more held layers by 0.06 eV (3.3%), where the percentages are of those energies' mean size. This face is as it was cut. A real clean Ir(100) takes on a denser, nearly hexagonal top layer, which many adsorbates undo, and which wasn't calculated.", "method": "Plane-wave PAW DFT in our DFT code. rev-vdW-DF2 made the structures and vibrations, from starts that learned potentials proposed, and r²SCAN+rVV10, optB88-vdW and RPBE are single points on those structures. optB88-vdW is close kin to rev-vdW-DF2, so their agreement shows little. RPBE has no dispersion, so it binds large fragments too weakly, to the slab and to each other. A star marks what is adsorbed. Energies are electronic, with no zero-point energy unless they say so. PET-MAD ran with D3 dispersion. The slab is Ir80, with its lowest 48 atoms held, in a cell of 1.19 nm² by 25 Å, with a dipole correction. Its k-mesh is 2×2 shifted for structures and 3×3 shifted for energies, which are extrapolated from a Gaussian smearing of 0.2 eV. Each energy had a search for lower electronic states. rev-vdW-DF2's also tested for a magnet, and the other methods have spin only where it found one. Each layer is the lowest that was found with every copy whole and touching the slab, and with no atom of the slab over about 1.8 Å from its site. It has to repeat with the cell, so an order that doesn't fit is missed. Copies may not come within bonding distance, of about 1.25 single bonds, except by metal, Si or B atoms, or as bare P. Nothing here tests a layer against breaking up, or against a compound of the film.", "known_errors": ["Against 9 binding energies of H, O and small molecules on Ru, Rh and Ir, derived from measurements, the mean absolute error was 0.33 eV (29% of the mean size) in rev-vdW-DF2, 0.49 (43%) in r²SCAN+rVV10, 0.33 (29%) in optB88-vdW and 0.29 (25%) in RPBE. In rev-vdW-DF2, all of them were too strong. RPBE's error is mostly that of NH₃ and two alkanes, which it binds too weakly or not at all. In rev-vdW-DF2, 7 differences between them of over 0.2 eV (0.61 on average) were 25% off, and 100% had the right sign. So rev-vdW-DF2 missed our pass mark (0.2 eV and 25%, with differences under 50% off and 85% right in sign). Trends between faces are barely tested. No measured case had a halogen, a precursor or a large ligand, or was on Mo or a compound.", "Against the 7 densest layers seen in vacuum on Ru and Rh, the mean absolute error was 0.10 of a layer (17% of the mean size) in rev-vdW-DF2, 0.14 (23%) in r²SCAN+rVV10, 0.10 (17%) in optB88-vdW and 0.08 (14%) in RPBE. Ours end where one more molecule binds by under 30 kT, partly at assumed temperatures, and Cl's and Br's were 56% and 31% too dense in rev-vdW-DF2, though slow sticking may limit the measured ones. Against 2 measured falls of binding with coverage on Ru, the mean absolute error was 0.18 eV (41% of the mean size) in rev-vdW-DF2, 0.15 (34%) in r²SCAN+rVV10, 0.18 (40%) in optB88-vdW and 0.07 (16%) in RPBE. So rev-vdW-DF2 met our pass mark (20% in the layers, and 0.2 eV and 50% in the falls). No measured case was of a large ligand, or on Mo or a compound.", "For 42 random fragments and faces, a search twice as long from another seed differed by 0.010 eV a copy on average over 216 counts (4% of their mean change with coverage), and 0.24 at worst, where no atom of the slab had moved by over 0.8 Å. Where one had, it was 0.037 eV a copy on average over 69 counts (11% of their mean change with coverage), and 0.23 at worst.", "In 54 random cases with no spin in the narrower cells, VASP's r²SCAN+rVV10 gave the changes in a copy's mean energy with coverage within 0.011 eV of this program's on average (2.4% of their mean size), and 0.05 eV at worst."], "search": "At each count the learned potential PET-MAD began 64 to 96 relaxations, of ordered and random arrangements and of changes to the lowest. Another learned potential also ranked the lowest, with short anneals. DFT relaxed up to 4 of each count, and a lower one may exist.", "reaction": "CH4(g) + NH3(g) → CN* + 3.5 H2(g)", "how_to_read": "A further copy's energy is the mean for those added since the row before. Structures have z from the clean slab's highest atom. Only the last listed copy vibrates, with everything else still, and it needn't be a typical one.", "clean_face_in_rev-vdW-DF2": {"sides_Å": [[10.91, 0.0], [0.0, 10.91]], "repeats_of_its_smallest_cell": 16, "work_function_eV": 5.81, "highest_atoms_Å": "Ir 1.36 1.36 -1.82; Ir 1.36 4.09 -1.82; Ir 1.36 6.82 -1.82; Ir 1.36 9.55 -1.82; Ir 4.09 1.36 -1.82; Ir 4.09 4.09 -1.82; Ir 4.09 6.82 -1.82; Ir 4.09 9.55 -1.82; Ir 6.82 1.36 -1.82; Ir 6.82 4.09 -1.82; Ir 6.82 6.82 -1.82; Ir 6.82 9.55 -1.82; Ir 9.55 1.36 -1.82; Ir 9.55 4.09 -1.82; Ir 9.55 6.82 -1.82; Ir 9.55 9.55 -1.82; Ir 0.00 0.00 0.00; Ir 0.00 2.73 0.00; Ir 0.00 5.46 0.00; Ir 0.00 8.19 0.00; Ir 2.73 0.00 0.00; Ir 2.73 2.73 0.00; Ir 2.73 5.46 0.00; Ir 2.73 8.19 0.00; Ir 5.46 0.00 0.00; Ir 5.46 2.73 0.00; Ir 5.46 5.46 0.00; Ir 5.46 8.19 0.00; Ir 8.19 0.00 0.00; Ir 8.19 2.73 0.00; Ir 8.18 5.46 0.00; Ir 8.19 8.19 0.00"}, "layers": [{"copies": 1, "per_nm²": 0.8, "each_further_copy_eV": {"rev-vdW-DF2": 1.57, "r²SCAN+rVV10": 1.71, "optB88-vdW": 1.59, "RPBE": 2.25, "range": "0.68 eV, 38% of their mean size (0.14 eV without RPBE)", "signs": "agree"}, "in_rev-vdW-DF2": {"copies_by_their_bonds": {"C to 2 Ir; N to 2 Ir": 1}, "bonds_to_the_slab_Å": {"C–Ir": "2.01", "N–Ir": "2.09"}, "mean_bader_charge_e": -0.7, "work_function_eV": 5.88, "largest_move_of_a_slab_atom_Å": 0.12, "the_last_copy's_wavenumbers_cm-1": "264 368 404 426 486 1286", "structure_Å": "C 4.09 1.79 1.18; N 4.09 0.53 1.49"}}, {"copies": 4, "per_nm²": 3.4, "each_further_copy_eV": {"rev-vdW-DF2": 1.61, "r²SCAN+rVV10": 1.73, "optB88-vdW": 1.65, "RPBE": 2.3, "range": "0.69 eV, 38% of their mean size (0.12 eV without RPBE)", "signs": "agree"}, "mean_of_all_copies_eV": {"rev-vdW-DF2": 1.6, "r²SCAN+rVV10": 1.73, "optB88-vdW": 1.63, "RPBE": 2.29}, "in_rev-vdW-DF2": {"copies_by_their_bonds": {"C to 2 Ir; N to 2 Ir": 4}, "bonds_to_the_slab_Å": {"C–Ir": "2.02", "N–Ir": "2.10"}, "to_the_nearest_other_copy_Å": "4.22", "mean_bader_charge_e": -0.69, "work_function_eV": 6.08, "largest_move_of_a_slab_atom_Å": 0.11, "the_last_copy's_wavenumbers_cm-1": "253 362 390 413 482 1282", "structure_Å": "C 1.36 1.74 1.16; N 1.36 0.49 1.50; C 1.36 7.20 1.16; N 1.36 5.94 1.50; C 6.82 0.99 1.16; N 6.82 2.24 1.50; C 6.82 6.45 1.16; N 6.82 7.70 1.50"}}, {"copies": 6, "per_nm²": 5.0, "each_further_copy_eV": {"rev-vdW-DF2": 2.02, "r²SCAN+rVV10": 2.14, "optB88-vdW": 2.07, "RPBE": 2.67, "range": "0.65 eV, 29% of their mean size (0.12 eV without RPBE)", "signs": "agree"}, "mean_of_all_copies_eV": {"rev-vdW-DF2": 1.74, "r²SCAN+rVV10": 1.86, "optB88-vdW": 1.78, "RPBE": 2.42}, "in_rev-vdW-DF2": {"copies_by_their_bonds": {"C to 4 Ir; N to 2 Ir": 4, "C to 2 Ir; N to 2 Ir": 2}, "bonds_to_the_slab_Å": {"C–Ir": "2.00 to 2.47", "N–Ir": "2.12 to 2.13"}, "to_the_nearest_other_copy_Å": "3.24 to 3.42", "mean_bader_charge_e": -0.64, "work_function_eV": 6.08, "largest_move_of_a_slab_atom_Å": 0.18, "the_last_copy_is_bonded": "C to 4 Ir; N to 2 Ir", "the_last_copy's_wavenumbers_cm-1": "244 368 373 431 472 1359", "structure_Å": "C 1.36 9.82 1.21; N 1.36 8.58 1.57; C 9.55 0.97 1.25; N 9.55 2.19 1.66; C 1.36 3.87 1.19; N 1.36 5.10 1.58; C 6.82 9.82 1.20; N 6.82 8.58 1.56; C 4.09 0.97 1.25; N 4.09 2.19 1.65; C 6.82 3.87 1.19; N 6.82 5.10 1.58"}}, {"copies": 8, "per_nm²": 6.7, "each_further_copy_eV": {"rev-vdW-DF2": 2.4, "r²SCAN+rVV10": 2.52, "optB88-vdW": 2.44, "RPBE": 3.13, "range": "0.73 eV, 28% of their mean size (0.12 eV without RPBE)", "signs": "agree"}, "mean_of_all_copies_eV": {"rev-vdW-DF2": 1.91, "r²SCAN+rVV10": 2.03, "optB88-vdW": 1.95, "RPBE": 2.6}, "in_rev-vdW-DF2": {"copies_by_their_bonds": {"C to 3 Ir; N to 2 Ir": 8}, "bonds_to_the_slab_Å": {"C–Ir": "2.00 to 2.46", "N–Ir": "2.13 to 2.14"}, "to_the_nearest_other_copy_Å": "2.95", "mean_bader_charge_e": -0.61, "work_function_eV": 6.11, "largest_move_of_a_slab_atom_Å": 0.18, "the_last_copy's_wavenumbers_cm-1": "274 384 406 469 503 1380", "structure_Å": "C 1.02 4.07 1.24; N 2.23 4.12 1.65; C 9.21 6.84 1.24; N 10.42 6.79 1.65; C 6.48 4.07 1.24; N 7.69 4.12 1.65; C 4.44 1.38 1.24; N 3.22 1.34 1.65; C 1.71 9.53 1.24; N 0.49 9.58 1.65; C 9.89 1.38 1.24; N 8.68 1.34 1.65; C 7.16 9.53 1.24; N 5.95 9.58 1.65; C 3.75 6.84 1.24; N 4.96 6.80 1.65"}}, {"copies": 9, "per_nm²": 7.6, "each_further_copy_eV": {"rev-vdW-DF2": 3.46, "r²SCAN+rVV10": 3.81, "optB88-vdW": 3.26, "RPBE": 3.88, "range": "0.62 eV, 17% of their mean size (0.55 eV without RPBE)", "signs": "agree"}, "mean_of_all_copies_eV": {"rev-vdW-DF2": 2.08, "r²SCAN+rVV10": 2.23, "optB88-vdW": 2.09, "RPBE": 2.74}, "in_rev-vdW-DF2": {"copies_by_their_bonds": {"C to 4 Ir; N to 2 Ir": 6, "C to 2 Ir": 2, "C to 2 Ir; N to 2 Ir": 1}, "bonds_to_the_slab_Å": {"C–Ir": "1.99 to 2.50", "N–Ir": "2.11 to 2.14"}, "to_the_nearest_other_copy_Å": "2.84 to 3.16", "mean_bader_charge_e": -0.54, "work_function_eV": 6.89, "largest_move_of_a_slab_atom_Å": 0.16, "the_last_copy_is_bonded": "C to 4 Ir; N to 2 Ir", "the_last_copy's_wavenumbers_cm-1": "257 389 401 475 502 1376", "structure_Å": "C 4.48 9.55 1.24; N 3.27 9.55 1.62; C 0.07 9.46 1.73; N 0.19 9.76 2.87; C 0.95 1.39 1.22; N 2.17 1.36 1.63; C 7.16 6.82 1.20; N 5.96 6.82 1.66; C 9.90 4.10 1.24; N 8.67 4.09 1.64; C 4.45 4.09 1.23; N 3.24 4.09 1.64; C 8.03 9.61 1.73; N 7.83 9.43 2.89; C 0.95 6.81 1.22; N 2.17 6.82 1.63; C 7.16 1.36 1.20; N 5.96 1.36 1.66"}}, {"copies": 10, "per_nm²": 8.4, "each_further_copy_eV": {"rev-vdW-DF2": 3.45, "r²SCAN+rVV10": 3.79, "optB88-vdW": 3.24, "RPBE": 3.88, "range": "0.64 eV, 18% of their mean size (0.55 eV without RPBE)", "signs": "agree"}, "mean_of_all_copies_eV": {"rev-vdW-DF2": 2.22, "r²SCAN+rVV10": 2.38, "optB88-vdW": 2.21, "RPBE": 2.85}, "in_rev-vdW-DF2": {"copies_by_their_bonds": {"C to 2 Ir": 4, "C to 4 Ir; N to 2 Ir": 4, "C to 2 Ir; N to 2 Ir": 2}, "bonds_to_the_slab_Å": {"C–Ir": "1.99 to 2.47", "N–Ir": "2.11 to 2.14"}, "to_the_nearest_other_copy_Å": "2.83 to 2.94", "mean_bader_charge_e": -0.48, "work_function_eV": 7.54, "largest_move_of_a_slab_atom_Å": 0.15, "the_last_copy_is_bonded": "C to 4 Ir; N to 2 Ir", "the_last_copy's_wavenumbers_cm-1": "271 416 427 498 513 1372", "structure_Å": "C 8.25 4.01 1.73; N 8.38 4.34 2.86; C 4.44 1.36 1.17; N 3.25 1.36 1.65; C 9.16 6.83 1.18; N 10.36 6.82 1.62; C 5.31 4.17 1.72; N 5.12 3.91 2.86; C 5.31 9.63 1.72; N 5.12 9.37 2.86; C 4.44 6.81 1.17; N 3.25 6.82 1.65; C 1.76 4.09 1.24; N 0.54 4.09 1.62; C 1.76 9.55 1.24; N 0.54 9.55 1.62; C 8.25 9.46 1.73; N 8.38 9.80 2.86; C 9.16 1.38 1.18; N 10.36 1.36 1.62"}}, {"copies": 12, "per_nm²": 10.1, "each_further_copy_eV": {"rev-vdW-DF2": 3.64, "r²SCAN+rVV10": 3.96, "optB88-vdW": 3.44, "RPBE": 4.2, "range": "0.76 eV, 20% of their mean size (0.52 eV without RPBE)", "signs": "agree"}, "mean_of_all_copies_eV": {"rev-vdW-DF2": 2.45, "r²SCAN+rVV10": 2.64, "optB88-vdW": 2.41, "RPBE": 3.08}, "in_rev-vdW-DF2": {"copies_by_their_bonds": {"C to 2 Ir": 8, "C to 4 Ir; N to 2 Ir": 4}, "bonds_to_the_slab_Å": {"C–Ir": "1.96 to 2.49", "N–Ir": "2.10 to 2.12"}, "to_the_nearest_other_copy_Å": "2.80 to 2.87", "mean_bader_charge_e": -0.4, "work_function_eV": 8.22, "largest_move_of_a_slab_atom_Å": 0.15, "the_last_copy_is_bonded": "C to 2 Ir", "the_last_copy's_wavenumbers_cm-1": "111 154 263 351 364 1964", "structure_Å": "C 6.82 1.71 1.16; N 6.81 0.51 1.59; C 6.79 5.15 1.68; N 6.94 4.96 2.84; C 1.43 1.70 1.15; N 1.36 0.50 1.59; C 1.35 5.19 1.68; N 1.47 5.04 2.85; C 9.49 7.16 1.15; N 9.55 5.96 1.59; C 3.99 2.85 1.72; N 4.43 2.91 2.82; C 1.52 8.31 1.68; N 0.75 8.34 2.58; C 6.92 8.31 1.72; N 6.49 8.37 2.82; C 4.13 10.61 1.68; N 3.98 10.42 2.84; C 4.10 7.17 1.16; N 4.11 5.96 1.59; C 9.40 2.85 1.68; N 10.17 2.88 2.58; C 9.57 10.64 1.68; N 9.45 10.50 2.85"}}, {"copies": 13, "per_nm²": 10.9, "each_further_copy_eV": {"rev-vdW-DF2": 5.0, "r²SCAN+rVV10": 5.43, "optB88-vdW": 4.76, "RPBE": 5.57, "range": "0.81 eV, 16% of their mean size (0.67 eV without RPBE)", "signs": "agree"}, "mean_of_all_copies_eV": {"rev-vdW-DF2": 2.65, "r²SCAN+rVV10": 2.86, "optB88-vdW": 2.59, "RPBE": 3.27}, "in_rev-vdW-DF2": {"copies_by_their_bonds": {"C to 2 Ir": 5, "C to 4 Ir; N to 2 Ir": 3, "C to 1 Ir": 3, "C to 2 Ir; N to 1 Ir": 2}, "bonds_to_the_slab_Å": {"C–Ir": "1.94 to 2.50", "N–Ir": "2.10 to 2.45"}, "to_the_nearest_other_copy_Å": "2.61 to 2.82", "mean_bader_charge_e": -0.34, "work_function_eV": 8.63, "largest_move_of_a_slab_atom_Å": 0.29, "the_last_copy_is_bonded": "C to 2 Ir", "the_last_copy's_wavenumbers_cm-1": "105 128 332 351 387 1943", "structure_Å": "C 0.99 1.43 1.15; N 2.19 1.38 1.59; C 4.40 4.02 1.19; N 3.19 4.03 1.60; C 7.26 5.45 1.72; N 6.49 5.45 2.63; C 4.33 6.82 1.14; N 3.14 6.84 1.61; C 10.83 9.42 1.63; N 10.81 10.25 2.48; C 8.12 0.01 1.97; N 8.02 0.00 3.15; C 8.29 8.05 1.96; N 8.39 7.94 3.13; C 5.33 1.33 1.72; N 5.21 1.68 2.85; C 2.74 9.56 1.69; N 2.77 9.61 2.88; C 5.56 9.65 1.62; N 5.60 8.80 2.46; C 0.15 6.77 1.69; N 0.29 6.82 2.87; C 8.21 2.82 1.97; N 8.24 2.92 3.14; C 10.99 4.16 1.68; N 11.12 3.90 2.84"}}, {"copies": 14, "per_nm²": 11.8, "each_further_copy_eV": {"rev-vdW-DF2": 4.13, "r²SCAN+rVV10": 4.4, "optB88-vdW": 4.14, "RPBE": 5.11, "range": "0.98 eV, 22% of their mean size (0.27 eV without RPBE)", "signs": "agree"}, "mean_of_all_copies_eV": {"rev-vdW-DF2": 2.76, "r²SCAN+rVV10": 2.97, "optB88-vdW": 2.7, "RPBE": 3.4}, "in_rev-vdW-DF2": {"copies_by_their_bonds": {"C to 2 Ir": 8, "C to 2 Ir; N to 1 Ir": 4, "C to 4 Ir; N to 2 Ir": 2}, "bonds_to_the_slab_Å": {"C–Ir": "1.95 to 2.36", "N–Ir": "2.13 to 2.42"}, "to_the_nearest_other_copy_Å": "2.62 to 2.69", "mean_bader_charge_e": -0.33, "work_function_eV": 8.52, "largest_move_of_a_slab_atom_Å": 0.14, "the_last_copy_is_bonded": "C to 2 Ir; N to 1 Ir", "the_last_copy's_wavenumbers_cm-1": "181 230 368 408 491 1905", "structure_Å": "C 4.05 5.47 1.66; N 4.18 5.46 2.84; C 6.82 3.87 1.08; N 6.82 5.04 1.61; C 1.36 2.59 1.73; N 1.36 2.47 2.91; C 6.82 0.13 1.65; N 6.82 0.22 2.84; C 1.36 5.59 1.65; N 1.36 5.68 2.84; C 9.66 2.73 1.61; N 8.80 2.69 2.44; C 1.36 9.33 1.08; N 1.36 10.49 1.61; C 4.20 8.18 1.61; N 3.34 8.15 2.44; C 9.60 5.47 1.66; N 9.47 5.46 2.84; C 6.82 8.05 1.73; N 6.82 7.93 2.91; C 9.50 0.02 1.66; N 9.63 0.00 2.84; C 9.44 8.18 1.61; N 10.30 8.15 2.44; C 4.14 0.02 1.66; N 4.01 0.00 2.84; C 3.98 2.73 1.61; N 4.85 2.69 2.44"}}, {"copies": 16, "per_nm²": 13.4, "each_further_copy_eV": {"rev-vdW-DF2": 4.5, "r²SCAN+rVV10": 5.13, "optB88-vdW": 4.18, "RPBE": 5.13, "range": "0.95 eV, 20% of their mean size (0.95 eV without RPBE)", "signs": "agree"}, "mean_of_all_copies_eV": {"rev-vdW-DF2": 2.97, "r²SCAN+rVV10": 3.24, "optB88-vdW": 2.89, "RPBE": 3.62}, "in_rev-vdW-DF2": {"copies_by_their_bonds": {"C to 2 Ir": 12, "C to 1 Ir": 4}, "bonds_to_the_slab_Å": {"C–Ir": "1.92 to 2.07"}, "to_the_nearest_other_copy_Å": "2.72 to 2.73", "mean_bader_charge_e": -0.24, "work_function_eV": 9.2, "largest_move_of_a_slab_atom_Å": 0.1, "the_last_copy_is_bonded": "C to 2 Ir", "the_last_copy's_wavenumbers_cm-1": "177 193 338 383 388 1863", "structure_Å": "C 8.11 1.36 1.64; N 8.07 1.36 2.84; C 10.91 6.82 1.65; N 10.91 6.82 2.84; C 8.11 4.09 1.64; N 8.07 4.09 2.84; C 0.00 1.36 1.65; N 0.00 1.36 2.84; C 2.80 9.55 1.64; N 2.84 9.55 2.84; C 2.80 6.82 1.64; N 2.84 6.82 2.84; C 10.91 9.55 1.65; N 10.91 9.55 2.84; C 5.46 5.46 1.95; N 5.46 5.46 3.13; C 5.46 8.19 1.95; N 5.46 8.19 3.13; C 2.80 1.36 1.64; N 2.85 1.36 2.84; C 0.00 4.09 1.65; N 0.00 4.09 2.84; C 2.80 4.09 1.64; N 2.85 4.09 2.84; C 5.46 0.00 1.95; N 5.46 0.00 3.13; C 5.46 2.73 1.95; N 5.46 2.73 3.13; C 8.11 9.55 1.64; N 8.07 9.55 2.84; C 8.11 6.82 1.64; N 8.07 6.82 2.84"}}], "denser_layers": "The search stopped once further copies bound over 3.5 eV more weakly than a lone one on PET-MAD. The last rows may lie past any real saturation.", "unevenness": "In rev-vdW-DF2 these counts lie above patches of a thinner and a denser layer: 13 (0.47 eV a cell). Either the copies gather into islands, or the cell or the search missed a lower arrangement.", "whether_the_methods_agree_on_further_copies": {"margin_eV": 0.05, "on_each_member's_sign": {"agree": 10, "disagree": 0}, "on_each_pair's_order": {"agree": 42, "disagree": 0, "too_close_to_tell": 3}}, "run_times": ["a search for a fragment's layers with the learned potential PET-MAD (112 atoms): 2,023 s on 16 vCPUs (Intel Xeon).", "anneals by molecular dynamics, and relaxations with a learned potential, and not DFT, 10 runs (82 to 112 atoms): 85 to 145 s each on one shared H100.", "relaxations with a learned potential, and not DFT, 10 runs (82 to 112 atoms): 1 to 3 s each on one shared H100.", "rev-vdW-DF2 relaxation of a slab in our DFT code, 39 runs (80 to 112 atoms): 58 to 565 s each on 16 vCPUs (AMD EPYC, Intel Xeon).", "rev-vdW-DF2 single point on a slab in our DFT code, with a search for lower electronic states, 12 runs (80 to 112 atoms): 29 to 917 s each on 16 vCPUs (AMD EPYC, Intel Xeon).", "r²SCAN+rVV10 single point on a slab in our DFT code, with a search for lower electronic states, 11 runs (80 to 112 atoms): 193 to 729 s each on 16 vCPUs (AMD EPYC, Intel Xeon).", "optB88-vdW single point on a slab in our DFT code, with a search for lower electronic states, 11 runs (80 to 112 atoms): 49 to 114 s each on 16 vCPUs (AMD EPYC).", "RPBE single point on a slab in our DFT code, with a search for lower electronic states, 11 runs (80 to 112 atoms): 50 to 179 s each on 16 vCPUs (AMD EPYC, Intel Xeon).", "rev-vdW-DF2 force constants of an adsorbate by finite differences in our DFT code, 10 runs (82 to 112 atoms): 292 to 975 s each on 16 vCPUs (AMD EPYC, Intel Xeon)."]}